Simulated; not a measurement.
{"formula": "Tl3PaV2S6", "space_group": "C2/m", "property": "altermagnetism and spin splitting", "method": {"name": "r²SCAN", "program": "dft", "known_error": "Its classing of a given order agreed with a second analysis for all 137 antiferromagnets in our tests, so it is as sure as the calculated order and structure."}, "notes": ["These values belong to the calculated collinear order, which may well not be the real one, and another order would have others.", "The values leave out spin–orbit coupling.", "The remaining notes are on the crystal's structure and ground state.", "Few compounds of Pa have been made, so a missing competing phase is likelier than usual.", "r²SCAN can choose the wrong magnetic order, or give one to a crystal that really has none."], "caution": "The crystal's structure or ground state is in some doubt; see the notes after the results.", "structure": {"cell": {"a": 6.449, "b": 11.17, "c": 7.926, "beta": 105.77}, "sites": [["Tl", "2a", 0, 0, 0], ["Tl", "4g", 0, 0.3361, 0], ["Pa", "2d", 0, 0.5, 0.5], ["V", "4h", 0, 0.1671, 0.5], ["S", "4i", 0.2155, 0, 0.6862], ["S", "8j", 0.2363, 0.3268, 0.6896]], "relaxed_in": "r²SCAN", "starting_structure": "a calculated one from the Alexandria database"}, "values": {"is_altermagnet": false, "largest_spin_moment_within_a_sphere_μB": 2.25}, "ground_state": {"method": "r²SCAN", "program": "dft", "energy_above_hull_meV_per_atom": 1, "magnetic_order": "antiferromagnetic"}, "notes_on_the_results": {"notes": ["In the calculated order, spins are opposed in all of the V–V pairs at 3.72 Å and in all at 3.73 Å. The real crystal's pattern can be another.", "It isn't an altermagnet, since an inversion takes one spin's atoms to the other's, which makes the two spins' bands the same at every k-point. None of the orders that were searched is one.", "The remaining notes are on the crystal's structure and ground state.", "Without a U, the gap in r²SCAN of a compound with moments on an open d shell can be several times too narrow."]}}